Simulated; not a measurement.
{"material": "amorphous Si₅₄H₄₆ at 1.704 g/cm³", "nominal_atomic_percent": {"H": 46.0, "Si": 54.0}, "how_its_cells_were_made": "Learned potentials (NEPs) cooled 6 melts of about 148 atoms (starting temperature 2200 to 2500 K) at 5.1 to 21 K/ps, at the stated density. Of several coolings of each, the amorphous one of lowest energy was annealed by the learned potential PET-MAD. The amorphous ones were 6 from NEP89. VASP, in r²SCAN+rVV10 without spin, then relaxed each glass's atoms at 0 K. Springs hindered gas molecules from forming while it was hot. The density is an input. So fast a quench leaves far more dangling bonds than a real film has, and the composition may really crystallise or unmix.", "cell": "Number 6 of 6. One cell's values scatter about the glass's.", "atoms_in_the_cell": {"H": 68, "Si": 80}, "structure": {"method": "A learned potential's quench, last relaxed in r²SCAN+rVV10 by our DFT code.", "cubic_cell_side_angstrom": 13.116, "positions_angstrom": {"H": [[1.28, 7.01, 7.27], [4.22, 7.08, 6.5], [2.78, 1.28, 5.65], [0.43, 12.05, 7.51], [12.38, 4.09, 5.77], [9.94, 2.85, 5.47], [5.12, 1.88, 5.79], [7.85, 3.35, 12.18], [9.76, 4.02, 2.16], [2.26, 0.64, 2.17], [12.1, 12.76, 9.86], [3.42, 4.27, 9.59], [0.93, 10.35, 2.08], [1.44, 4.82, 8.43], [2.34, 9.24, 0.71], [1.69, 4.24, 5.64], [11.46, 2.17, 10.07], [12.5, 8.58, 8.81], [9.94, 0.27, 5.17], [10.79, 4.21, 7.59], [10.08, 0.96, 7.35], [4.08, 1.67, 3.67], [9.42, 3.61, 9.66], [12.84, 8.28, 5.99], [8.1, 3.98, 4.39], [2.15, 2.83, 2.96], [3.21, 0.26, 8.02], [9.8, 11.54, 6.74], [3.59, 9.69, 5.86], [4.72, 11.85, 6.66], [0.03, 5.69, 0.08], [12.18, 0.78, 2.98], [0.71, 6.81, 10.71], [1.6, 9.98, 10.72], [6.3, 1.9, 7.34], [0.65, 11.0, 12.27], [0.99, 0.67, 4.42], [0.49, 2.85, 6.64], [11.02, 1.69, 12.17], [7.74, 6.78, 3.47], [8.04, 1.59, 4.65], [12.88, 0.81, 7.62], [7.8, 5.54, 1.01], [12.22, 10.09, 1.89], [5.5, 10.99, 10.89], [6.31, 13.02, 9.07], [1.56, 4.49, 11.51], [5.66, 8.63, 10.43], [3.4, 11.93, 10.54], [0.24, 0.18, 12.63], [6.24, 5.6, 4.51], [5.93, 6.09, 2.12], [12.56, 5.74, 8.04], [3.73, 9.63, 9.69], [5.84, 3.25, 3.48], [9.21, 5.38, 6.12], [7.91, 5.04, 10.75], [3.63, 2.61, 7.7], [9.17, 1.73, 2.0], [0.58, 8.03, 1.31], [12.32, 1.83, 0.75], [1.37, 10.0, 6.72], [5.66, 4.42, 9.21], [13.11, 8.21, 12.38], [6.23, 12.88, 5.09], [3.34, 12.6, 4.35], [10.57, 12.46, 2.08], [10.51, 5.25, 11.98]], "Si": [[8.46, 2.86, 5.3], [2.2, 6.89, 10.63], [10.07, 11.91, 5.31], [2.78, 1.62, 8.44], [8.49, 7.57, 12.21], [12.29, 5.45, 5.2], [3.13, 4.35, 5.25], [9.68, 9.09, 2.85], [12.25, 11.3, 4.77], [4.1, 5.66, 6.98], [2.33, 2.07, 1.68], [7.08, 6.29, 10.86], [10.29, 5.41, 2.05], [10.65, 12.58, 10.18], [9.22, 6.9, 3.44], [11.64, 8.12, 12.53], [0.21, 7.72, 2.72], [1.07, 3.08, 11.39], [2.92, 4.92, 1.24], [10.14, 10.38, 9.62], [3.32, 6.52, 12.7], [10.15, 8.37, 10.76], [10.29, 6.28, 13.04], [10.08, 8.09, 7.08], [6.42, 4.97, 0.99], [5.44, 9.44, 1.28], [3.56, 8.81, 13.07], [0.59, 4.79, 1.14], [3.03, 1.92, 10.74], [0.66, 7.11, 5.92], [7.39, 12.16, 2.43], [9.91, 6.74, 9.02], [0.11, 10.78, 6.82], [3.23, 12.87, 11.69], [2.84, 9.16, 10.77], [5.53, 8.75, 3.63], [7.81, 8.69, 7.29], [7.31, 9.41, 12.96], [7.35, 12.43, 8.16], [8.53, 10.79, 3.98], [10.48, 12.03, 0.65], [2.04, 7.64, 4.12], [11.91, 9.43, 3.38], [6.15, 4.94, 7.88], [6.14, 11.87, 6.19], [10.9, 9.78, 0.94], [10.05, 0.54, 12.17], [12.44, 5.57, 2.89], [6.14, 2.91, 2.06], [7.78, 1.27, 1.7], [8.39, 2.58, 9.34], [1.26, 12.23, 12.83], [6.9, 9.79, 5.32], [6.44, 9.84, 10.81], [0.11, 12.99, 3.52], [0.52, 2.06, 7.89], [9.32, 0.59, 8.58], [4.44, 2.08, 0.72], [0.43, 2.61, 0.46], [5.26, 5.42, 12.08], [5.39, 6.45, 3.63], [3.35, 11.56, 3.29], [11.46, 4.97, 8.69], [2.74, 5.4, 8.89], [3.45, 9.48, 4.39], [5.09, 13.07, 13.1], [11.65, 9.53, 8.02], [7.89, 10.32, 9.0], [10.15, 6.39, 5.52], [4.85, 3.09, 11.72], [1.4, 11.77, 2.02], [3.86, 2.12, 5.06], [7.5, 0.45, 12.6], [8.23, 11.48, 0.36], [5.18, 11.68, 1.84], [3.22, 5.76, 3.38], [7.09, 2.37, 11.32], [7.54, 6.69, 8.58], [7.29, 3.02, 7.33], [12.54, 3.12, 9.7]]}}, "density": {"method": "It's an input.", "g_per_cm3": 1.7}, "pressure": {"method": "The static pressure at that density, in r²SCAN+rVV10 by our DFT code.", "known_error": "It was within 1.5 GPa of VASP's in 19 films. It depends on the quench, and isn't a prediction of a deposited film's stress.", "gpa": 1.3}, "thermal_conductivity": {"method": "Calculated by the harmonic theory of Allen and Feldman, in r²SCAN+rVV10 without spin, by our plane-wave PAW DFT code. That relaxed the cell's atoms again at its volume, to 0.003 eV/Å, and found its force constants by perturbation theory, at 500 eV and the k-point (¼, ¼, ¼). They were interpolated to 4×4×4 wavevectors, with the long-ranged forces of the Born charges. A mode's diffusivity sums its couplings to the others by the heat flux, and we gave that sum's delta function a Gaussian's standard deviation of 1.1 meV, which is four spacings of the lower half of the modes. The modes have Bose–Einstein statistics, and the structure is frozen at every temperature. Anharmonicity, the long free paths of sound waves, any electrons' heat and a film's interfaces are left out.", "known_error": "It failed its check, and can read far too low. For 17 films of silicon nitride, silicon and carbon at room temperature, it gave a median 0.7 of the measured value, and 0.4 to 1.0 for eight in ten. It told them apart no better than one constant does. Hydrogenated silicon came out at a third of the measured value, and a bulk diamond-like carbon at under a tenth. Three carbon films read 0.8 to 1.5 at room temperature, and 0.4 to 0.9 at 100 K.", "at_300_k_w_per_m_k": 0.396, "along_x_y_and_z_at_300_k_w_per_m_k": [0.356, 0.423, 0.408], "by_temperature_w_per_m_k": {"100 K": 0.245, "150 K": 0.307, "200 K": 0.348, "250 K": 0.376, "300 K": 0.396, "400 K": 0.42, "500 K": 0.433, "600 K": 0.441}}, "dielectric_response": {"method": "Perturbation theory in r²SCAN+rVV10 by our DFT code, on a shifted 2×2×2 mesh, with the ions' part from the harmonic modes at Γ. One soft mode can dominate that part in a cell.", "known_error": "These weren't checked against measurements, and defect levels in a quenched cell's gap can inflate them. In 16 cells the electronic constant was a median 7% above that of a method in VASP, and the static one 11%.", "electronic_dielectric_constant": 7.47, "static_dielectric_constant": 9.1, "mean_born_charges_e": {"H": -0.54, "Si": 0.46}}, "run_times": ["r²SCAN+rVV10 relaxation, perturbation theory with a field and Allen–Feldman sums in our DFT code (148 atoms): 2,623 s on 16 vCPUs (AMD EPYC)."]}